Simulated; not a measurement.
{"film": "Mo5Si3", "face": "Mo₅Si₃(110)", "precursor": "MoCl4", "co_reactants": ["SiH4", "H2"], "about": "A calculated cycle of thermal atomic layer deposition (ALD), in growth on one face of the film itself, so it says nothing of nucleation on another material. Its values are calculated, and use a measurement only where they say so. The precursor and the process may never have been tried, and volatility wasn't calculated. * marks an adsorbed species, (g) a gas and (s) a solid. Formulas show which atoms are joined, and no multiple bonds.", "caveat": "In rev-vdW-DF2's tests of this slab with Cl, CO and an adatom, a finer k-mesh than the energies' moved an energy of adsorption by up to 0.01 eV (0.7%), a wider cell (where the site was the same) by 0.010 eV (0.5%), and more held layers by 0.11 eV (5.8%), where the percentages are of those energies' mean size.", "series": ["Thermal ALD on Mo₅Si₃(110) with SiH4 and then H2, in which the metal's precursor changes", "Thermal ALD on Mo₅Si₃(110) from MoCl4, in which the co-reactant changes", "Thermal ALD from MoCl4 and SiH4 and then H2, in which the film or its face changes"], "conditions": "MoCl4 at 10 Pa for 2 s, then SiH4 at 100 Pa for 10 s, then H2 at 100 Pa for 10 s, each followed by 5 s in vacuum. Single MoCl4 units are in equilibrium with larger molecules, which are taken to land as such units with no barrier.", "method": {"slab": "The slab was cut from the crystal at rev-vdW-DF2's lattice (a = 9.661, c = 4.905 Å), and is 6.8 Å thick, with its lowest 39% of atoms held and Si outermost. In rev-vdW-DF2 it had the lowest surface energy of 18 endings of 3 low-index faces that aren't polar, each in its smallest cell, at chemical potentials midway between those of the film's equilibria with its two neighbouring solids.", "dft": "Plane-wave PAW DFT in our DFT code. Each adsorbed fragment and each step was calculated alone on a slab about 11 to 14 Å wide. Learned potentials proposed poses and paths, and rev-vdW-DF2 gave the structures and the adsorbates' harmonic vibrations. r²SCAN+rVV10, optB88-vdW and RPBE are single points on those. optB88-vdW is close kin to rev-vdW-DF2, so their agreement shows little. RPBE has no dispersion, and can leave a molecule unbound on those structures, which acts as a false barrier to its landing, so its kinetics means little for bulky precursors.", "network": "The steps were listed by rule: the loss of each ligand, the scissions of small fragments, chosen transfers of H and of ligands, and the ways to volatile products. A step outside that list may be faster. A metal complex or silane that any of our cycles doses is taken only in the pose in which it lands, even where a step makes it on the face. Some have a form that is lower by 0.2 to about 2 eV, so such a step can be far too slow.", "rates": "Harmonic transition-state theory, on the adsorbates' own modes less a saddle's lowest, with those under 50 cm⁻¹ raised to that, and ideal gases with their full entropy. There's no tunnelling, and equivalent paths count once. Diffusion and a molecule's landing in its adsorbed state are assumed to have no barrier. An atom joins or leaves a solid, with no barrier, as a bare adatom. On a flat face a lone one usually lies well above the solid, so the last ligand may leave more easily at a real step or island. A metal atom can also do so with one of the face's O, as at a kink, and in a further run with one halogen. Either can give etching, which may or may not be real. Where DFT's layers of a compound film's own elements, or of Al or Zn, gather into islands, atoms also pass straight between those and the solids, which can speed etching as well as growth, though a step's values are a lone adatom's. Other atoms first have to leave theirs.", "simulation": "Our own mean-field rate equations, with 15 sites a nm² and nothing fitted to measurements, ran from the clean face for up to 100 cycles. Residues can go on building up for thousands, so even a growth that isn't marked as still changing may later fall, or stop. By-products never return, one with a metal, Si or B but no C or H leaves no faster than its vapour pressure in that functional allows (where it isn't also a reactant, and the calculated solids and 100 Pa of O2 can make it up; RPBE's is often many powers of ten above the others', and can give false etching), and the face keeps its structure. In a cycle, residues stay on top and block the face, and a solid that their chemical potentials favour is only noted. The precursor was also run by itself, on the steps that all its cycles on this face share, and once more with its metal's carbides, nitrides, oxides and phosphides free to grow and one atomic layer of the film within reach. Any carbon of its own can also become graphite, with no barrier, in a third such run, and in no other. In those three its own O, and its N except on a nitride, are crowded as its other fragments are. No other solid has a surface of its own, so the model can miss the growth of an oxide that ends a real window. The cycles ended sooner only where they repeated exactly, or were very slow to integrate. Any others are marked as still changing if their deposit varied by over 5% plus 0.005 atoms a nm² in the last 30, unless they swing. A swing's mean can depend on the time steps. The metal and each calculated compound of the film's two elements can grow, with no barrier to nucleation or to mixing, though a bare metal atom reaches a compound only through its pure solid, and one atomic layer of the earlier film can react in each cycle, or in the whole of a reactant's run by itself. Many windows rest on that depth. Si or B that nothing takes up stays adsorbed, so its dose limits itself by assumption. Bare foreign adatoms that are under 1e-20 a site name no solid, unless the face also holds islands of them, or bare carbon chains.", "crowding": "A fragment's binding weakens as in DFT's layers of it, or of one with the same two or more atoms other than H, and steeply beyond the densest, which a small cell can make too sharp for a large ligand. Any other, and NH3, is raised by the layer's spreading pressure times its van der Waals footprint, and if it's volatile by at most its binding. Any attraction in DFT's layers is left out, unless single atoms gather into islands. A gas with a calculated vapour pressure counts as volatile above 1e-4 Pa, a sharp switch that can itself start or stop the growth. Only this cycle's own layers lend their curves, so another cycle on this face may crowd the same fragment differently. A molecule that may lie on top of the layer takes almost no room, so one that evaporates slowly can pile up past a layer. A metal complex's saddle is raised as its reactants are, and any other by the mean of its two sides. There are no hydrogen bonds between unlike species, so NH3 and H2O are hindered too much. In 5678 of our rev-vdW-DF2 calculations of a fragment or a saddle in a layer of another, made after this rule was chosen, the mean rise was 0.52 eV, and 0.80 eV by this rule, whose mean error was 0.50 eV (77% of the rises' mean size). 40% of those layers were of O, CO, Cl or F, and 75% on pure metals. A full layer can jam, since a step's products need their whole size in it, which can give a false lack of growth. Growth can be very sensitive to those sizes: making one residue 7% smaller cut one cycle's a hundredfold, and giving fragments that differ only in H their own sizes, in place of one, moved some onsets by over 200 K, in several functionals alike. The model also assumes that H crowds only H, that bare metal atoms crowd only each other, that a co-reactant's own O, N, halogen, Si, B, Al or Zn species crowd only each other (but for O beside a halide or oxide precursor), and that all the rest crowd each other. In DFT's layers those groups do crowd each other. The assumption stands in for a real layer's defects and for reactions on top of it, so the groups' amounts can add up to more than a real face holds. One further run has a single group."}, "checks_against_measurements": ["This model missed our pass mark against published processes (70% of each outcome right, and temperatures within 50 K, better than guessing their median and 75% in order). So did an earlier version, whose cases guided its changes. It ran at its own doses, on flat faces, and is fitted to no case, but wasn't built blind to any. Growth counted, self-limited or not, at any temperature that the paper tried, unless one foreign solid stayed favoured. The figures are rev-vdW-DF2's. Its new cases are too few for a pass. Of 6 processes that grew the metal, it grew it in 3, but all of those are just old cases with one more dose. In 6 that grew an oxide or a nitride, it grew no metal, but nothing else either. For 7 precursors, its temperatures of decomposition were a mean 219 K from the published ones (42% of the absolute temperature; +162 K with its sign), or 120 K (23%; +40 K) if their carbon can become graphite, against 85 K for guessing their median. Many of the published ones are only upper bounds, and one is disputed. On the old cases, which are no test of the changes, it grew the metal in 19 of the 24 that did (RPBE in 4, and rev-vdW-DF2 in 2 if every adsorbate crowds every other), and wrongly in 3 of the 11 that didn't. It was off by 78 K (16%; +58 K) in 18 lowest reported temperatures of growth, against 47 K for guessing, and by 267 K (50%; +255 K) in 8 of decomposition, or 126 K (24%; +37 K) with graphite, against 86 K. Temperatures outside 50 to 650 °C count as those ends, and without graphite 9 of the 15 precursors didn't decompose below 650 °C. Most of the processes that grew the metal burn the ligands of Ru, Rh or Ir, and none confirms the model's growth from a chloride, or of a silicide or an aluminide.", "The model also missed our pass mark on published processes for Co, Cu, Ni, Pt, W and four nitrides, with no silicide or aluminide among them. They were listed beforehand, but the model was then changed after runs on closely related cycles, and a few weren't calculated. In rev-vdW-DF2 it grew the metal in 13 of 15 that did (7 if every adsorbate crowds every other, and 4 in RPBE), though two of those were only a Cu precursor's own decomposition. The count stayed at 13 until more of nitrogen's steps were added, which made it 14, but that came after these results had been seen, so the gain is no test. It grew the metal in just 2 of 12 more that had been set aside as poorer tests. It grew a conducting nitride in 2 of 10 that did, and only from 450 °C. Of 28 that gave an oxide, another nitride or nothing, it wrongly grew the conductor in 11 (4 with that crowding), and nothing in 14. With O₂ or O₃ as the only co-reactant, all 12 processes of Co, Cu, Ni and W really gave oxides, but it gave the metal in 7. It was off by a mean 122 K (23% of the absolute temperature; +89 K with its sign) in 11 lowest reported temperatures of growth, most of all on the nitrides, against 79 K for guessing their median. In 11 temperatures of decomposition, many only bounds and none on Cu or Ni, it was off by 264 K (51%; +264 K), or 135 K (26%; +84 K) with graphite, against 66 K. Those figures count as 650 °C the 2 that didn't grow below that, and the 7 that didn't decompose (1 with graphite).", "Against the tabulated enthalpies of 26 whole reactions of 12 precursors (halides, carbonyls and RuO₄), for each molecule of precursor, the mean absolute error was 1.57 eV (47% of the mean size) in rev-vdW-DF2, 1.59 (47%) in r²SCAN+rVV10, 1.94 (57%) in optB88-vdW and 1.76 (52%) in RPBE. Every one was too far uphill in every method, so the methods' spread doesn't show this error. VASP repeated three of them in all but RPBE, and was a further 0.05 to 0.36 eV uphill (2% to 13% of the error). In rev-vdW-DF2, 93 differences between them of over 0.3 eV (5.1 on average) were 15% off, and 95% had the right sign. So rev-vdW-DF2 missed our pass mark (0.5 eV and 15%). For 3 that burn two precursors' ligands, the mean absolute error was 5.53 eV (8.9% of the mean size) in rev-vdW-DF2, 4.46 (7.1%) in r²SCAN+rVV10, 5.67 (9.1%) in optB88-vdW and 4.88 (7.8%) in RPBE. So rev-vdW-DF2 missed our pass mark (the same).", "Against 15 barriers of small molecules on Ru, Rh, Ir and NiAl, derived from measurements (three are those of functionals that match molecular beams, one of them RPBE), the mean absolute error was 0.41 eV (46% of the mean size) in rev-vdW-DF2, 0.50 (55%) in r²SCAN+rVV10, 0.35 (39%) in optB88-vdW and 0.16 (18%) in RPBE. On average rev-vdW-DF2 put the 7 from the gas 0.56 eV (77%) too low, the 5 splittings on the surface 0.29 eV (31%) too low and the 3 recombinations 0.28 eV (22%) too high. In rev-vdW-DF2, 29 differences between them of over 0.2 eV (0.87 on average) were 58% off, and 86% had the right sign. So rev-vdW-DF2 missed our pass mark (0.2 eV and 25%, with differences under 50% off and 85% right in sign). RPBE met it. Trends between faces are barely tested. No measured case had a halogen, a precursor or a large ligand, or was on Mo or a silicide.", "Against 9 binding energies of H, O and small molecules on Ru, Rh and Ir, derived from measurements, the mean absolute error was 0.33 eV (29% of the mean size) in rev-vdW-DF2, 0.49 (43%) in r²SCAN+rVV10, 0.33 (29%) in optB88-vdW and 0.29 (25%) in RPBE. In rev-vdW-DF2, all of them were too strong. RPBE's error is mostly that of NH₃ and two alkanes, which it binds too weakly or not at all. In rev-vdW-DF2, 7 differences between them of over 0.2 eV (0.61 on average) were 25% off, and 100% had the right sign. So rev-vdW-DF2 missed our pass mark (0.2 eV and 25%, with differences under 50% off and 85% right in sign). Trends between faces are barely tested. No measured case had a halogen, a precursor or a large ligand, or was on Mo or a compound."], "this_network": {"fragments": 25, "steps": {"with a saddle": 30, "with an estimated top": 4, "dropped, since a fragment of theirs falls apart by itself": 1}, "layers": 7}, "how_steps_are_given": "Each functional's list is the reaction energy and the barrier (electronic, in eV), and log10 of the rate constant per second at 200, 300 and 400 °C. All are for the bare face, and count from reactants that lie apart, so crowding changes them. A rate is the constant times each reactant's coverage, and a landing's is for one site at its dose's pressure. The bonds and the prefactor are rev-vdW-DF2's, and the prefactor goes with the electronic barrier at 300 °C. The lists of fastest steps rank only scissions, chosen transfers and desorption, and not additions or most other reverse steps, which may be faster.", "cycle": {"simulation": "rev-vdW-DF2's at 375 °C", "outcome": "self-limited growth, off the film's composition", "its last cycle's balance for each Mo atom, to two figures, without traces but with side reactions, which an endless supply of gas can make huge": "1.2 MoCl4(g) + 4.2 SiH4(g) → MoSi2(s) + 0.19 MoCl3(g) + 0.37 SiH2Cl2(g) + 1.5 SiCl2(g) + 0.25 SiH3Cl(g) + 7.5 H2(g) + 0.12 HCl(g)", "route": "One closed route along that cycle's net flows, for one unit of MoSi2. Others run beside it, so its net reaction needn't be the balance. On balance this route takes up no H2.", "net": {"reaction": "MoCl4(g) + 4 SiH4(g) → MoSi2(s) + 2 SiCl2(g) + 8 H2(g)", "electronic energy, and free energy at 200, 300 and 400 °C with each gas at 1 bar, in eV": {"rev-vdW-DF2": [-1.74, -4.66, -5.2, -5.76], "r²SCAN+rVV10": [-0.84, -3.75, -4.3, -4.85], "optB88-vdW": [-1.08, -4.0, -4.54, -5.1], "RPBE": [-0.87, -3.79, -4.33, -4.89]}, "agreement": "The functionals agree on the sign at 300 °C, where they differ by up to 0.90 eV, or 20% of its mean size.", "by_other_methods": {"about": "Enthalpy at 298 K, partly from measurement. The gases and the solid's free atoms are in each method, in Gaussians, with rev-vdW-DF2's vibrations. The atoms condense by their elements' measured enthalpies of sublimation (CRC Handbook, 2000), and a compound forms from its elements in rev-vdW-DF2. It has no spin–orbit coupling, whose lowering of a heavy atom would put deposition further downhill. No rate or simulation uses it. Against the tabulated enthalpies of 12 reductions of gaseous halides and oxides by H₂, the mean absolute error was 0.46 eV (20% of the mean size) in ωB97M-V, 0.55 (23%) in ωB97M(2) and 0.35 (15%) in CCSD(T). So ωB97M-V missed our pass mark (0.5 eV and 15%). On the 26 reactions by which the slabs' methods were checked, the mean absolute error was 0.72 eV (21% of the mean size) in ωB97M-V, 0.85 (25%) in ωB97M(2) and 0.32 (9.4%) in CCSD(T). On the 3 that burn ligands, the mean absolute error was 1.68 eV (2.7% of the mean size) in ωB97M-V, 1.68 (2.7%) in ωB97M(2) and 0.32 (2.1%) in CCSD(T) (on the 1 that gave a value). No scored case had Rh or Ir.", "enthalpy_at_25_°C_eV": {"CCSD(T)": -2.68, "ωB97M-V": -2.59, "ωB97M(2)": -2.21}}}, "doses": [{"dose": "MoCl4", "sum": "MoCl4(g) + 13/5 Si* → 1/5 Mo5Si3(s) + 2 SiCl2(g)", "steps": [{"step": "MoCl4(g) → MoCl4*", "rev-vdW-DF2": [-3.63, 0.0, 3.7, 3.7, 3.6], "r²SCAN+rVV10": [-3.53, 0.0, 3.7, 3.7, 3.6], "optB88-vdW": [-3.48, 0.0, 3.7, 3.7, 3.6], "RPBE": [-1.77, 0.0, 3.7, 3.7, 3.6]}, {"step": "MoCl4* → MoCl3* + Cl*, with no saddle by assumption", "note": "Many starts of MoCl4* fell apart as they relaxed on the learned potential PET-MAD, so the simulation lets it split and rejoin with no saddle, beside any path that has one. DFT didn't test that.", "reaction_energy_eV": {"rev-vdW-DF2": -1.36, "r²SCAN+rVV10": -1.41, "optB88-vdW": -1.38, "RPBE": -1.33}}, {"step": "MoCl3* → MoCl2* + Cl*", "rev-vdW-DF2": [-0.23, 0.62, 5.7, 6.8, 7.6], "r²SCAN+rVV10": [-0.28, 0.63, 5.5, 6.7, 7.5], "optB88-vdW": [-0.21, 0.65, 5.3, 6.5, 7.4], "RPBE": [-0.06, 0.66, 5.2, 6.4, 7.3], "bonds_at_the_saddle": "Mo–Cl 3.94 Å", "log10_prefactor": 12.3}, {"step": "MoCl2* → MoCl* + Cl*", "rev-vdW-DF2": [0.26, 1.24, 0.5, 2.8, 4.4], "r²SCAN+rVV10": [0.31, 1.38, -1.1, 1.5, 3.3], "optB88-vdW": [0.2, 1.19, 1.0, 3.2, 4.7], "RPBE": [-0.13, 0.89, 4.2, 5.9, 7.0], "bonds_at_the_saddle": "Mo–Cl 3.25 Å", "log10_prefactor": 13.7}, {"step": "MoCl* → Mo* + Cl*", "rev-vdW-DF2": [0.59, 1.43, -3.2, -0.5, 1.4], "r²SCAN+rVV10": [0.63, 1.49, -3.7, -1.0, 1.0], "optB88-vdW": [0.61, 1.47, -3.5, -0.8, 1.1], "RPBE": [0.8, 1.59, -4.8, -1.8, 0.2], "bonds_at_the_saddle": "Mo–Cl 3.58 Å", "log10_prefactor": 12.1}, {"step": "Mo* → Mo(s)", "reaction_energy_eV": {"rev-vdW-DF2": -1.62, "r²SCAN+rVV10": -1.6, "optB88-vdW": -1.6, "RPBE": -1.41}}, {"step": "1/2 Mo(s) + Si* → 1/2 MoSi2(s)", "times": "2", "reaction_energy_eV": {"rev-vdW-DF2": -0.9, "r²SCAN+rVV10": -0.98, "optB88-vdW": -0.83, "RPBE": -0.88}}, {"step": "5/7 MoSi2(s) → 1/7 Mo5Si3(s) + Si*", "times": "7/5", "reaction_energy_eV": {"rev-vdW-DF2": 0.76, "r²SCAN+rVV10": 0.83, "optB88-vdW": 0.7, "RPBE": 0.74}}, {"step": "Cl* + Si* → SiCl*", "times": "2", "rev-vdW-DF2": [0.14, 1.08, 1.7, 3.7, 5.1], "r²SCAN+rVV10": [0.13, 1.22, 0.1, 2.4, 4.0], "optB88-vdW": [0.09, 1.03, 2.2, 4.1, 5.4], "RPBE": [-0.01, 0.91, 3.4, 5.1, 6.3], "bonds_at_the_saddle": "Si–Cl 2.17 Å", "log10_prefactor": 13.1}, {"step": "SiCl* + Cl* → SiCl2*", "times": "2", "rev-vdW-DF2": [0.33, 1.11, 1.0, 3.1, 4.5], "r²SCAN+rVV10": [0.36, 1.24, -0.3, 1.9, 3.6], "optB88-vdW": [0.3, 1.1, 1.1, 3.2, 4.6], "RPBE": [0.22, 1.1, 1.1, 3.1, 4.6], "bonds_at_the_saddle": "Si–Cl 3.04 Å", "log10_prefactor": 12.8}, {"step": "SiCl2* → SiCl2(g)", "times": "2", "rev-vdW-DF2": [2.56, 2.56, -9.5, -5.0, -1.8], "r²SCAN+rVV10": [2.89, 2.89, -12.9, -7.8, -4.2], "optB88-vdW": [2.55, 2.55, -9.4, -4.9, -1.7], "RPBE": [1.82, 1.82, -1.6, 1.6, 3.8], "log10_prefactor": 17.6}]}, {"dose": "SiH4", "sum": "1/5 Mo5Si3(s) + 4 SiH4(g) → MoSi2(s) + 8 H2(g) + 13/5 Si*", "steps": [{"step": "SiH4(g) → SiH4*", "times": "4", "rev-vdW-DF2": [-1.12, 0.0, 5.2, 5.1, 5.1], "r²SCAN+rVV10": [-1.26, 0.0, 5.2, 5.1, 5.1], "optB88-vdW": [-1.0, 0.0, 5.2, 5.1, 5.1], "RPBE": [-0.52, 0.0, 5.2, 5.1, 5.1]}, {"step": "SiH4* → SiH3* + H*, with no saddle by assumption", "times": "4", "note": "Many starts of SiH4* fell apart as they relaxed on the learned potential PET-MAD, so the simulation lets it split and rejoin with no saddle, beside any path that has one. DFT didn't test that.", "reaction_energy_eV": {"rev-vdW-DF2": -0.72, "r²SCAN+rVV10": -0.73, "optB88-vdW": -0.76, "RPBE": -0.71}}, {"step": "SiH3* → SiH2* + H*", "times": "4", "rev-vdW-DF2": [0.0, 0.61, 6.9, 7.9, 8.7], "r²SCAN+rVV10": [0.0, 0.59, 7.1, 8.1, 8.8], "optB88-vdW": [0.0, 0.64, 6.5, 7.6, 8.4], "RPBE": [0.01, 0.56, 7.4, 8.3, 9.0], "bonds_at_the_saddle": "Si–H 1.83 Å", "log10_prefactor": 13.3}, {"step": "SiH2* → SiH* + H*", "times": "4", "rev-vdW-DF2": [-0.3, 0.32, 9.5, 10.0, 10.4], "r²SCAN+rVV10": [-0.38, 0.19, 10.9, 11.2, 11.4], "optB88-vdW": [-0.24, 0.39, 8.8, 9.4, 9.9], "RPBE": [-0.25, 0.24, 10.3, 10.7, 10.9], "bonds_at_the_saddle": "Si–H 1.88 Å", "log10_prefactor": 12.8}, {"step": "SiH* → Si* + H*", "times": "4", "rev-vdW-DF2": [0.0, 0.35, 9.8, 10.4, 10.8], "r²SCAN+rVV10": [0.0, 0.4, 9.2, 9.9, 10.4], "optB88-vdW": [0.08, 0.36, 9.7, 10.3, 10.7], "RPBE": [-0.04, 0.26, 10.7, 11.2, 11.5], "bonds_at_the_saddle": "Si–H 2.01 Å", "log10_prefactor": 13.5}, {"step": "1/7 Mo5Si3(s) + Si* → 5/7 MoSi2(s)", "times": "7/5", "reaction_energy_eV": {"rev-vdW-DF2": -0.76, "r²SCAN+rVV10": -0.83, "optB88-vdW": -0.7, "RPBE": -0.74}}, {"step": "2 H* → H2*", "times": "8", "note": "Its top is the highest of several saddles.", "rev-vdW-DF2": [1.01, 1.18, 2.1, 4.3, 6.0], "r²SCAN+rVV10": [1.17, 1.29, 0.9, 3.4, 5.2], "optB88-vdW": [0.96, 1.14, 2.5, 4.7, 6.3], "RPBE": [0.86, 1.11, 2.8, 5.0, 6.5], "bonds_at_the_saddle": "H–H 0.76 Å", "log10_prefactor": 14.8}, {"step": "H2* → H2(g)", "times": "8", "rev-vdW-DF2": [0.06, 0.06, 11.4, 11.4, 11.3], "r²SCAN+rVV10": [0.05, 0.05, 11.5, 11.4, 11.4], "optB88-vdW": [0.07, 0.07, 11.3, 11.2, 11.2], "RPBE": [-0.01, 0.0, 12.2, 12.0, 11.8], "log10_prefactor": 11.9}]}]}, "competing_reactions": {"fastest_steps_of_each_reactant_and_ligand": {"MoCl4*": [{"step": "MoCl4* → MoCl3* + Cl*", "rev-vdW-DF2": [-1.36, 0.02, 12.4, 12.5, 12.5], "r²SCAN+rVV10": [-1.41, 0.02, 12.4, 12.5, 12.5], "optB88-vdW": [-1.38, 0.01, 12.6, 12.6, 12.6], "RPBE": [-1.33, 0.01, 12.6, 12.6, 12.7], "bonds_at_the_saddle": "Mo–Cl 2.82 Å", "log10_prefactor": 12.7}, {"step": "MoCl4* + Si* → MoCl3* + SiCl*", "rev-vdW-DF2": [-1.21, 0.79, 5.0, 6.5, 7.5], "r²SCAN+rVV10": [-1.28, 0.94, 3.4, 5.1, 6.4], "optB88-vdW": [-1.3, 0.62, 6.8, 7.9, 8.7], "RPBE": [-1.35, 0.74, 5.5, 6.9, 7.9], "bonds_at_the_saddle": "Mo–Cl 2.60 Å, Cl–Si 2.46 Å", "log10_prefactor": 13.4}, {"step": "MoCl4* + SiH3* → MoCl3* + SiH3Cl*", "rev-vdW-DF2": [-0.49, 1.38, -1.2, 1.3, 3.1], "r²SCAN+rVV10": [-0.57, 1.35, -0.9, 1.6, 3.3], "optB88-vdW": [-0.44, 1.35, -0.9, 1.6, 3.3], "RPBE": [-0.62, 1.28, -0.1, 2.2, 3.8], "bonds_at_the_saddle": "Mo–Cl 2.53 Å, Cl–Si 2.51 Å", "log10_prefactor": 13.5}, {"step": "MoCl4* → MoCl4(g)", "rev-vdW-DF2": [3.63, 3.63, -19.1, -12.5, -7.9], "r²SCAN+rVV10": [3.53, 3.53, -18.0, -11.6, -7.2], "optB88-vdW": [3.48, 3.48, -17.5, -11.2, -6.8], "RPBE": [1.77, 1.77, 0.8, 3.9, 6.0], "log10_prefactor": 19.4}], "SiH4*": [{"step": "SiH4* → SiH3* + H*, with no saddle by assumption", "values": "as above"}, {"step": "SiH4* → SiH3* + H*", "note": "Its top isn't a converged saddle, but is held where a learned potential's was.", "rev-vdW-DF2": [-0.72, 0.2, 10.9, 11.3, 11.6], "r²SCAN+rVV10": [-0.73, 0.23, 10.6, 11.1, 11.4], "optB88-vdW": [-0.76, 0.16, 11.4, 11.7, 11.9], "RPBE": [-0.71, 0.22, 10.7, 11.1, 11.4], "log10_prefactor": 13.1}, {"step": "SiH4* → SiH4(g)", "rev-vdW-DF2": [1.12, 1.12, 4.3, 6.3, 7.6], "r²SCAN+rVV10": [1.26, 1.26, 2.8, 5.1, 6.6], "optB88-vdW": [1.0, 1.0, 5.6, 7.3, 8.5], "RPBE": [0.52, 0.52, 10.7, 11.6, 12.2], "log10_prefactor": 16.1}], "H2*": [{"step": "H2* → H2(g)", "values": "as above"}, {"step": "H2* → 2 H*", "note": "Its top is the highest of several saddles.", "rev-vdW-DF2": [-1.01, 0.17, 9.3, 9.6, 9.8], "r²SCAN+rVV10": [-1.17, 0.12, 9.8, 10.1, 10.2], "optB88-vdW": [-0.96, 0.18, 9.2, 9.5, 9.8], "RPBE": [-0.86, 0.25, 8.5, 8.9, 9.2], "bonds_at_the_saddle": "H–H 0.76 Å", "log10_prefactor": 11.1}, {"step": "H2* + Cl* → HCl* + H*", "rev-vdW-DF2": [0.9, 1.37, -4.2, -1.9, -0.2], "r²SCAN+rVV10": [0.88, 1.34, -4.0, -1.7, 0.0], "optB88-vdW": [0.95, 1.45, -5.1, -2.6, -0.8], "RPBE": [0.73, 1.43, -4.9, -2.4, -0.6], "bonds_at_the_saddle": "H–H 1.12 Å, H–Cl 1.49 Å", "log10_prefactor": 10.2}]}, "the_precursor_alone": {"about": "One dose and purge of the precursor on the clean face at 400 °C, in rev-vdW-DF2's simulation.", "gases_given_off_less_taken_up_per_nm2": {"MoCl4(g)": -4.2, "MoCl3(g)": 1.1, "SiCl2(g)": 0.72, "SiCl4(g)": 0.0061}, "left_on_each_nm2": {"MoCl3*": 3.0, "SiCl2*": 1.3, "Cl*": 0.086}, "doubt": "For its gases to leave at 400 °C, the model's crowding has to weaken their binding: MoCl3's by at least 2.2 eV. On a real face they may stay, or react in another way.", "one_of_its_routes": "3/8 Mo5Si3(s) + MoCl4(g) → 5/8 Mo3Si(s) + MoCl3* + 1/2 SiCl2*", "steps": [{"step": "MoCl4(g) → MoCl4*", "values": "as above"}, {"step": "MoCl4* → MoCl3* + Cl*, with no saddle by assumption", "values": "as above"}, {"step": "3/4 Mo5Si3(s) → 5/4 Mo3Si(s) + Si*", "times": "1/2", "reaction_energy_eV": {"rev-vdW-DF2": 0.93, "r²SCAN+rVV10": 1.01, "optB88-vdW": 0.9, "RPBE": 0.94}}, {"step": "Cl* + Si* → SiCl*", "times": "1/2", "values": "as above"}, {"step": "SiCl* + Cl* → SiCl2*", "times": "1/2", "values": "as above"}]}, "by_thermodynamics": {"about": "Each reactant's most favourable overall reaction by itself or with the film, whatever its rate, among the calculated solids and this network's gases, by rev-vdW-DF2's free energy at 300 °C.", "MoCl4": {"reaction": "Mo5Si3(s) + MoCl4(g) → 2 Mo3Si(s) + SiCl4(g)", "electronic energy, and free energy at 200, 300 and 400 °C with each gas at 1 bar, in eV": {"rev-vdW-DF2": [-1.92, -1.68, -1.63, -1.58], "r²SCAN+rVV10": [-1.75, -1.51, -1.46, -1.41], "optB88-vdW": [-1.85, -1.61, -1.56, -1.51], "RPBE": [-1.47, -1.22, -1.18, -1.13]}, "agreement": "The functionals agree on the sign at 300 °C, where they differ by up to 0.45 eV, or 31% of its mean size."}, "SiH4": {"reaction": "1/7 Mo5Si3(s) + SiH4(g) → 5/7 MoSi2(s) + 2 H2(g)", "electronic energy, and free energy at 200, 300 and 400 °C with each gas at 1 bar, in eV": {"rev-vdW-DF2": [-0.77, -1.26, -1.35, -1.44], "r²SCAN+rVV10": [-0.77, -1.25, -1.34, -1.44], "optB88-vdW": [-0.55, -1.04, -1.13, -1.22], "RPBE": [-0.56, -1.04, -1.13, -1.23]}, "agreement": "The functionals agree on the sign at 300 °C, where they differ by up to 0.22 eV, or 18% of its mean size."}, "H2": "none"}, "decomposition_in_the_gas": {"method": "Single points in Gaussian bases in our DFT code, on PBE0-D3(BJ) structures, for the single steps that a search with the learned potential OrbMol-v2 found likeliest. Saddles have transition-state theory's rates, and bonds that break without one a ceiling, from rejoining at every collision. The rates are for 10 Pa of the vapour in 100 Pa of N2, and are forward ones alone, so less is lost where the products rejoin. Surfaces, chains and routes of several steps aren't counted, and can be far faster. Against 5 measured rates of silanes' and aluminium alkyls' eliminations at high pressure, the rates were off by a mean factor of 18.1 in ωB97M-V, 19.8 in PBE0-D3(BJ) and 86.0 in r²SCAN-D4. As free-energy barriers, in ωB97M-V, 8 differences between them of over 0.2 eV (0.68 on average) were 29% off, and 100% had the right sign. So ωB97M-V missed our pass mark (tenfold, with differences under 50% off and 85% right in sign). No transition metal's rate was checked, nor the slowing at low pressure. These rates aren't in the simulation.", "MoCl4": {"fastest_at_400_°C": "MoCl4 → MoCl3 + Cl", "log10 of a ceiling on the calculated channels' forward rate per second at 200, 300 and 400 °C": {"ωB97M-V": [-19.1, -13.3, -9.4], "PBE0-D3(BJ)": [-20.2, -14.2, -10.2], "r²SCAN-D4": [-22.6, -16.1, -11.7], "ωB97M(2)": [-20.0, -14.1, -10.0], "CCSD(T)": [-18.8, -13.1, -9.2]}}, "SiH4": {"fastest_at_400_°C": "SiH4 → SiH2 + H2", "doubts": ["This molecule is one of the check's. At 837 °C and high pressure, ωB97M-V's rate for single molecules is 7.4 times too slow."], "log10 of the calculated channels' forward rate per second at 200, 300 and 400 °C": {"ωB97M-V": [-13.9, -9.4, -6.3], "PBE0-D3(BJ)": [-14.8, -10.2, -6.9], "r²SCAN-D4": [-15.2, -10.5, -7.2], "ωB97M(2)": [-14.9, -10.2, -7.0], "CCSD(T)": [-14.4, -9.8, -6.7]}}, "H2": {"fastest_at_400_°C": "H2 → 2 H", "log10 of a ceiling on the calculated channels' forward rate per second at 200, 300 and 400 °C": {"ωB97M-V": [-39.8, -31.6, -25.8], "PBE0-D3(BJ)": [-38.0, -30.1, -24.5], "r²SCAN-D4": [-39.4, -31.3, -25.6], "ωB97M(2)": [-39.8, -31.6, -25.8], "CCSD(T)": [-40.2, -31.9, -26.1]}}}}, "simulated_growth": {"about": "Simulated every 25 °C. Growth is the metal's atoms a nm² in the last cycle, and counts from 0.15. It's unlimited, as in chemical vapour deposition, if it's over 30 or if a dose of the precursor by itself still deposits over a quarter as much after 200 to 1,900 s of it, on the shared steps, which lack any traps or routes that this cycle's add. That deposit may then still be changing, by tenfold or more. What one reactant deposits otherwise is named at about that share, and etching is a net loss of the metal. Such rates assume an endless supply of gas. Self-limited growth needn't be saturated, since the cycle may clear the residues that stop a reactant by itself. A window is where growth is self-limited, the metal's share of the deposit is within 9 at.% of the film's, the precursor doesn't go on depositing with its residues, and no foreign solid is named. One is named only if it's favoured at the end of every dose (in unlimited growth, of the precursor's), among the elements and the incomplete set of compounds, nearly all binary, that were calculated. The face also has to hold over one atom a nm² of each of its foreign elements, even if only in whole ligands, so a solid may be favoured within a window too. Of several, the one that gains most for each of its atoms is named, though another may be more stable. Where the cycles swing, and no solid passes that test in all of them, one that passes it in over half of them is named. All four functionals put every checked deposition from a halide, a carbonyl or RuO4 too far uphill, by about half of its enthalpy's mean size, so a lack of growth, or etching, may be false even where they agree.", "doubt": "MoCl3 leaves as fast as its vapour pressure in the model allows at 350 to 400 °C in rev-vdW-DF2; 350 to 425 °C in r²SCAN+rVV10; 375 to 425 °C in optB88-vdW. That rate is an upper bound, and the pressure can be several powers of ten off, so any etching, onset or end of growth there is unsure. At 300 °C in rev-vdW-DF2 the cycles don't settle, but swing, and their mean is given. Such swings need the model's uniform layer, and may not be real.", "rev-vdW-DF2": {"outcomes": {"50 to 300 °C": "no growth of Mo5Si3", "325 to 400 °C": "self-limited growth, off the film's composition", "425 to 650 °C": "self-limited growth, off the film's composition; a dose converts or removes nearly all of the main solid within reach, so the amounts may depend on that assumed depth"}, "°C": [100, 150, 200, 250, 300, 350, 400], "Mo in a cycle": [0, 0, 0, 0, 0.092, 4.4, 6.2], "Si in a cycle": [0, 0, 0, 0, 0.18, 8.9, 12], "Mo from the precursor alone": [0, 0, 0, 0, 0.0057, 0, 0], "where_the_layer_swings_from_cycle_to_cycle_so_that_the_last_ones'_mean_is_given": "300 °C", "at_300_°C_where_the_cycles_give_no_growth": {"left_on_each_nm2": {"Si*": 18, "MoCl3*": 2.8, "MoCl2*": 0.21}}}, "r²SCAN+rVV10": {"outcomes": {"50 to 300 °C": "no growth of Mo5Si3", "325 to 475 °C": "self-limited growth, off the film's composition", "500 to 650 °C": "self-limited growth, off the film's composition; a dose converts or removes nearly all of the main solid within reach, so the amounts may depend on that assumed depth"}, "°C": [100, 150, 200, 250, 300, 350, 400], "Mo in a cycle": [0, 0, 0, 0, 0, 0.7, 3.9], "Si in a cycle": [0, 0, 0, 0, 0.0081, 1.4, 7.8], "Mo from the precursor alone": [0, 0, 0, 0, 0, 0, 0], "at_300_°C_where_the_cycles_give_no_growth": {"left_on_each_nm2": {"Si*": 18, "MoCl3*": 3.0}, "most_limiting_step": "MoCl* → Mo* + Cl*, in the dose and purge of MoCl4. Its barrier on the bare face is 1.49 eV. Made ten times faster both ways, it raises the growth a few cycles later from 0.0041 to 0.011, the most of 16 tried that pile up no residue. Over the last 20 of 200 more cycles the mean growth is 0.011 with that haste, and 0.0041 without. It makes a bare adatom, which real growth may not need."}}, "optB88-vdW": {"outcomes": {"50 to 275 °C": "no growth of Mo5Si3", "300 to 375 °C": "self-limited growth, off the film's composition", "400 to 650 °C": "self-limited growth, off the film's composition; a dose converts or removes nearly all of the main solid within reach, so the amounts may depend on that assumed depth"}, "°C": [100, 150, 200, 250, 300, 350, 400], "Mo in a cycle": [0, 0, 0, 0, 0.28, 5.0, 8.5], "Si in a cycle": [0, 0, 0, 0.007, 0.56, 10, 17], "Mo from the precursor alone": [0, 0, 0, 0, 0, 0, 0], "where_the_layer_swings_from_cycle_to_cycle_so_that_the_last_ones'_mean_is_given": "325 °C", "at_275_°C_where_the_cycles_give_no_growth": {"left_on_each_nm2": {"Si*": 17, "MoCl3*": 2.4, "MoCl2*": 0.6, "Cl*": 0.052}, "most_limiting_step": "SiHCl* + H* → SiH2Cl*, in the dose and purge of H2. Its barrier on the bare face is 0.82 eV. Made ten times faster both ways, it raises the growth a few cycles later from 0.12 to 0.2, the most of 16 tried that pile up no residue. Over the last 20 of 200 more cycles the mean growth is 0.2 with that haste, and 0.12 without."}}, "RPBE": {"outcomes": {"50 to 250 °C": "no growth of Mo5Si3", "275 to 325 °C": "self-limited growth, off the film's composition", "350 to 525 °C": "self-limited growth, off the film's composition; a dose converts or removes nearly all of the main solid within reach, so the amounts may depend on that assumed depth", "550 to 650 °C": "etching; a dose converts or removes nearly all of the main solid within reach, so the amounts may depend on that assumed depth"}, "°C": [100, 150, 200, 250, 300, 350, 400], "Mo in a cycle": [0, 0, 0, 0.016, 2.1, 3.0, 3.1], "Si in a cycle": [0, 0, 0, 0.031, 4.2, 6.0, 6.2], "Mo from the precursor alone": [0, 0, 0, 0, 0, 0, -0.093], "at_250_°C_where_the_cycles_give_no_growth": {"left_on_each_nm2": {"Si*": 18, "MoCl3*": 2.2, "MoCl*": 0.82, "Cl*": 0.39}, "most_limiting_step": "MoCl* → Mo* + Cl*, in the dose and purge of H2. Its barrier on the bare face is 1.59 eV. Made ten times faster both ways, it raises the growth a few cycles later from 0.016 to 0.15, the most of 19 tried that pile up no residue. Over the last 20 of 200 more cycles the mean growth is 0.15 with that haste, and 0.016 without. It makes a bare adatom, which real growth may not need."}}, "rev-vdW-DF2, if every adsorbate crowds every other": {"50 to 125 °C": "no growth of Mo5Si3, with solid MoCl2 favoured", "150 to 250 °C": "no growth of Mo5Si3", "275 to 300 °C": "self-limited growth, off the film's composition", "325 °C": "no growth of Mo5Si3", "350 to 550 °C": "self-limited growth, off the film's composition", "575 to 650 °C": "self-limited growth, off the film's composition; a dose converts or removes nearly all of the main solid within reach, so the amounts may depend on that assumed depth"}, "rev-vdW-DF2, if a metal atom can join or leave the film with one halogen, as at a kink": {"50 to 200 °C": "no growth of Mo5Si3", "225 to 375 °C": "self-limited growth, off the film's composition", "400 to 650 °C": "self-limited growth, off the film's composition; a dose converts or removes nearly all of the main solid within reach, so the amounts may depend on that assumed depth"}}, "one_simulated_cycle": {"about": "Cycle 4 of rev-vdW-DF2's simulation at 375 °C, on each nm². Only the largest amounts are given.", "doses": [{"dose": "MoCl4", "gases_given_off_less_taken_up": {"MoCl4(g)": -6.0, "SiCl2(g)": 5.1, "MoCl3(g)": 0.95}, "left_after_its_purge": {"MoCl3*": 3.0, "SiCl2*": 3.0, "SiCl*": 0.084}, "change_in_solids": {"MoSi2(s)": 0.55, "Mo5Si3(s)": 0.41}}, {"dose": "SiH4", "gases_given_off_less_taken_up": {"H2(g)": 40, "SiH4(g)": -21, "SiCl2(g)": 1.9, "SiH2Cl2(g)": 1.8, "SiH3Cl(g)": 0.014}, "left_after_its_purge": {"Si*": 17, "MoCl3*": 2.0, "MoCl2*": 0.53, "Cl*": 0.46}, "change_in_solids": {"MoSi2(s)": 2.5, "Mo5Si3(s)": -0.41}}, {"dose": "H2", "gases_given_off_less_taken_up": {"H2(g)": -2.3, "SiH3Cl(g)": 1.2, "SiCl2(g)": 0.8, "HCl(g)": 0.59, "SiH2Cl2(g)": 0.082, "SiH4(g)": 0.018}, "left_after_its_purge": {"Si*": 10, "Cl*": 2.5, "MoCl3*": 0.39, "MoCl2*": 0.16, "SiCl*": 0.094}, "change_in_solids": {"MoSi2(s)": 2.0}}]}, "simulated_window_up_to_400_°C": {"rev-vdW-DF2": "none", "r²SCAN+rVV10": "none", "optB88-vdW": "none", "RPBE": "none", "agreement": "No functional has one.", "rev-vdW-DF2, if every adsorbate crowds every other": "none", "rev-vdW-DF2, if a metal atom can join or leave the film with one halogen, as at a kink": "none", "self-limited growth, without the window's other conditions": {"rev-vdW-DF2": "325 to 400 °C", "r²SCAN+rVV10": "325 to 400 °C", "optB88-vdW": "300 to 400 °C", "RPBE": "275 to 400 °C"}}}